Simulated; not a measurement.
{"formula": "La8Co3", "space_group": "R-3", "property": "plasma frequency and Fermi velocity", "method": {"name": "r²SCAN", "program": "The DFT code and BoltzTraP2 26.3.1", "known_error": "In our tests on 28 metals, its plasma frequencies missed the measured ones by 13% in the median and were mostly too high, most of all in the magnets Fe and FeSn, at 1.7 and 2.6 times the measured."}, "notes": ["BoltzTraP2 interpolated the bands from 892 irreducible k-points. The sums over the Fermi surface are at 300 K, without spin–orbit coupling. The plasma frequency is Drude's, unscreened. All electrons are taken to have one mean free path λ, which isn't calculated. Correlations that make electrons heavier are left out.", "These are the figures of the magnetic order that is given, and can change much with that order.", "The remaining notes are on the crystal's structure and ground state.", "r²SCAN puts the magnetic metals Cr, Fe and Co too low in energy beside many of their compounds, so one that has been made can seem unstable, most of all where that element is among its competing phases."], "caution": "The crystal's structure or ground state is in some doubt; see the notes after the results.", "values": {"plasma_frequency_eV": 1.77, "rms_fermi_velocity_1e5_m_per_s": 2.04, "resistivity_times_mean_free_path_1e-16_ohm_m2": 34.7, "lowest_plasma_frequency_eV": 1.71, "highest_plasma_frequency_eV": 1.89, "resistivity_times_mean_free_path_along_best_axis_1e-16_ohm_m2": 32.0, "resistivity_times_mean_free_path_along_worst_axis_1e-16_ohm_m2": 36.2, "spin_polarisation_of_current_percent": -8}, "structure": {"cell": {"a": 9.972, "c": 11.733}, "sites": [["La", "6c", 0, 0, 0.1767], ["La", "18f", 0.0374, 0.433, 0.2744], ["Co", "9d", 0.5, 0, 0.5]], "relaxed_in": "r²SCAN", "starting_structure": "a calculated one from the Alexandria database"}, "ground_state": {"method": "r²SCAN", "program": "dft", "energy_above_hull_meV_per_atom": 94, "magnetic_order": "ferromagnetic", "kind_of_order_is_decided_in_this_method": false}, "notes_on_the_results": {"notes": ["The plasma frequency is 1.71 eV in the ab plane and 1.89 along c, with a root mean square of 1.77.", "The resistivity times λ is 36.2 × 10⁻¹⁶ Ω m² in the ab plane and 32.0 along c, with a harmonic mean of 34.7.", "The mean plasma frequency is 1.20 eV for the majority spin and 1.30 eV for the minority spin, which add in squares. In these sums the two spins have 0.43 and 0.45 states per eV and atom, with root-mean-square velocities of 1.99 and 2.09 × 10⁵ m/s. With one relaxation time, the current's spin polarisation is 8%, in favour of the minority spin.", "The remaining notes are on the crystal's structure and ground state.", "The magnetic order is undecided, since the lowest states are too close to rank with confidence. DFT often gives a metal weak moments that the real one lacks, so this one's may not be real."]}, "run_times": {"this_property": ["r²SCAN single point with band energies, 8 runs (11 atoms, 250 k-points, spin-polarised): from 58 s (bands at 46 k-points) to 2.0 min (bands at 446 k-points) on 16 vCPUs (AMD EPYC), summing to 12 min.", "BoltzTraP2, band interpolation and Boltzmann transport, 4 runs (11 atoms): from 3 s (18 bands, 46 irreducible k-points) to 8 s (19 bands, 892 irreducible k-points) on 4 vCPUs, summing to 18 s.", "Together these used 3.1 vCPU-hours."]}}